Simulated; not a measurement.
{"formula": "Pb2AuUS5", "space_group": "Cmc2_1", "property": "orbital make-up of the electronic states", "method": {"name": "r²SCAN+rVV10, with Löwdin's projections of the states", "program": "our DFT code", "known_error": "In our tests on 61 crystals, our DFT code and VASP agreed within 0.05 eV on a centre and 1 point on a share nine times in ten, but another choice of orbitals often changes a share by 10 to 60% of itself, and typically moves a centre by 0.1 eV, or by 0.3 for an early metal's d and 0.7 for a metal's p."}, "notes": ["Our DFT code projects the states on free atoms' orbitals, made orthogonal by Löwdin's method, and our own script averages over energy, so counts and shares are approximate.", "A shell's centre is the mean energy of the middle 80% of its filled states, over all its element's atoms, and its marks are the means around their 10% and 90% points. Its count includes its share of the bonds, so a formally empty shell has one too.", "Energies are from the valence-band top, and states are counted down to −12 eV, or −17 for Pb 6s, Pb 6p, U 6d and S 3p. A shell may have gaps between its marks, so its centre is a mean and needn't be a level. Weight in a distant band can pull a mark far out, and the centre too.", "In reality the 5f states of U are much changed by spin–orbit coupling and by correlation, which are left out, so their figures are only a rough guide.", "The shares of the highest filled and the lowest empty state are means over any states that are degenerate with them. Those within 0.3 eV can differ, since a flatter band nearby can outweigh that state.", "The rest of the states lies in shells that aren't named, such as most elements' outer s, or in no orbital, as between the atoms. Most metals' empty p shells aren't projected on, so their neighbours' counts and shares take in part of that weight.", "The d shell of U is wide enough to take in part of the neighbours' states, so its weight in the filled states can be too high.", "These states are calculated without spin–orbit coupling, which would split Au 5d and Pb 6p, and could mix or swap the make-up of the band edges.", "The remaining notes are on the crystal's structure and ground state.", "A partly filled 5f shell has several states in r²SCAN, and a calculation can end in one that is up to 0.1 eV per atom above the lowest, with another gap and another ranking of the magnetic orders.", "The ground state's moments on uranium are the spins alone, without the orbital moments that spin–orbit coupling brings. The real moments on uranium, and their order, may be quite different, or they may vanish.", "r²SCAN puts the filled 5f levels of uranium too high and the empty ones too low, so the real gap may be much wider than r²SCAN's.", "The ground state's band edges weren't searched for again with spin–orbit coupling, so its gap with that may be too wide. The ground state's two gaps alone don't show whether spin–orbit coupling has inverted the bands.", "With spin–orbit coupling a gap in r²SCAN+rVV10 is usually too narrow, unless the bands are inverted, so it needn't be nearer the real one than the gap without.", "r²SCAN+rVV10 can choose the wrong magnetic order, or give one to a crystal that really has none."], "values": {"filled_shells": {"Pb 6s": {"electrons_per_atom": 1.9, "centre_eV": -7.4, "lower_mark_eV": -9.6, "upper_mark_eV": -2.1}, "Pb 6p": {"electrons_per_atom": 1.5, "centre_eV": null, "lower_mark_eV": null, "upper_mark_eV": -1.4}, "Au 5d": {"electrons_per_atom": 9.5, "centre_eV": -3.59, "lower_mark_eV": -5.0, "upper_mark_eV": -1.0}, "U 6d": {"electrons_per_atom": 2.7, "centre_eV": null, "lower_mark_eV": null, "upper_mark_eV": -1.8}, "U 5f": {"electrons_per_atom": 2.8, "centre_eV": -1.33, "lower_mark_eV": -3.0, "upper_mark_eV": -0.5}, "S 3p": {"electrons_per_atom": 4.5, "centre_eV": -2.91, "lower_mark_eV": -5.3, "upper_mark_eV": -1.0}}, "shares_within_0.3_eV_of_the_valence_band_top_percent": {"S 3p": 50, "Au 5d": 29, "U 5f": 11, "U 6d": 3, "Pb 6p": 3, "Pb 6s": 1, "the rest": 3}, "shares_within_0.3_eV_of_the_conduction_band_bottom_percent": {"U 5f": 82, "S 3p": 10, "U 6d": 3, "Pb 6p": 2, "Au 5d": 1, "the rest": 3}, "shares_of_the_highest_filled_state_percent": {"S 3p": 52, "Au 5d": 30, "U 5f": 10, "U 6d": 5, "Pb 6p": 2, "the rest": 2}, "shares_of_the_lowest_empty_state_percent": {"U 5f": 77, "U 6d": 9, "S 3p": 8, "Pb 6p": 2, "Au 5d": 1, "the rest": 3}}, "structure": {"cell": {"a": 4.027, "b": 17.318, "c": 12.475}, "sites": [["Pb", "4a", 0, 0.0977, 0], ["Pb", "4a", 0, 0.1093, 0.3556], ["Au", "4a", 0, 0.4311, 0.2186], ["U", "4a", 0, 0.2114, 0.6347], ["S", "4a", 0, 0.0641, 0.5992], ["S", "4a", 0, 0.2742, 0.9951], ["S", "4a", 0, 0.2897, 0.2724], ["S", "4a", 0, 0.3628, 0.6546], ["S", "4a", 0, 0.501, 0.3852]], "relaxed_in": "r²SCAN+rVV10", "starting_structure": "a calculated one from the Alexandria database"}, "ground_state": {"method": "r²SCAN+rVV10", "program": "our DFT code", "energy_above_hull_meV_per_atom": 53, "magnetic_order": "antiferromagnetic"}, "notes_on_the_results": {"notes": ["Part of Pb 6p lies far down, among the s bands, which pull its lower mark down to −12.8 eV, and can pull its centre too, which comes out at −4.44 eV, so neither is given as a value.", "Part of U 6d lies far down, among the s bands, which pull its lower mark down to −13.0 eV, and can pull its centre too, which comes out at −5.22 eV, so neither is given as a value."]}, "run_times": {"this_property": ["Our DFT code, r²SCAN+rVV10 single point with density of states (36 atoms, 48 k-points, 245-point k-mesh for the density of states, spin-polarised): 25 min on 16 vCPUs (Intel Xeon)."]}}